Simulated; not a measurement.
{"formula": "PdMo(NH3)4O4", "space_group": "I4_1/amd", "property": "relaxed structure and formation energy", "method": {"name": "r²SCAN+rVV10", "program": "dft", "known_error": "On molecular and organic crystals with hydrogen in our tests, none with a Hubbard U, it put 14 formation energies 0.1 eV per atom below their measured enthalpies, and made volumes 5% too small, on average. Its competing phases and elements may have used any of our builds. Put on one zero, their energies agreed within 0.13 meV per atom in nine of ten, but about one magnetic run in fifty ended in another state."}, "notes": ["The hull is built from a list of measured and predicted phases of these elements, in the same method. Most of those were relaxed by a learned potential and then loosely by DFT, which in a few left the potential's cell as it was.", "In our tests the cohesive energies of 22 transition metals missed by 0.4 eV per atom on average, and a compound carries its elements' errors in proportion.", "The formation energy leaves out zero-point energy, which matters with so much hydrogen, and in our tests those of compounds rich in N–H bonds lay 0.06 to 0.19 eV per atom below their measured enthalpies.", "The cohesive energy is relative to free atoms, and not to free molecules.", "A label such as H1 counts that element's sites, in the structure's order.", "Our list of phases has no other structure of this formula, so none was compared.", "In a crystal of molecules, the gap in r²SCAN+rVV10 was typically 35 to 45% narrower than by G₀W₀ in our tests."], "structure": {"origin_choice": 2, "cell": {"a": 7.394, "c": 15.436}, "sites": [["Pd", "4a", 0, 0.75, 0.125], ["Mo", "4b", 0, 0.25, 0.375], ["O", "16h", 0, 0.0538, 0.3094], ["N", "16h", 0, 0.0264, 0.1254], ["H", "16h", 0, 0.0614, 0.19], ["H", "32i", 0.1113, 0.0835, 0.0968]], "relaxed_in": "r²SCAN+rVV10", "before_relaxation": {"source": "a measured one from the Crystallography Open Database", "space_group": "I4_1/amd", "origin_choice": 2, "cell": {"a": 7.462, "c": 15.557}, "sites": [["Pd", "4a", 0, 0.75, 0.125], ["Mo", "4b", 0, 0.25, 0.375], ["O", "16h", 0, 0.066, 0.3108], ["N", "16h", 0, 0.0231, 0.1257], ["H", "16h", 0, 0.134, 0.17], ["H", "32i", 0.137, 0.053, 0.109]]}}, "values": {"formation_energy_eV_per_atom": -0.798, "energy_above_hull_meV_per_atom": 0, "cohesive_energy_eV_per_atom": 3.94, "band_gap_eV": 3.49, "gap_is_direct": true, "least_direct_gap_eV": 3.49, "density_g_per_cm3": 2.63, "volume_Å3_per_atom": 9.59, "magnetic_order": "none", "dimensions_of_bonding": 0, "is_polar": false, "nearest_neighbours_Å": {"N–H": 1.03, "Mo–O": 1.77, "Pd–N": 2.04}, "neighbours": {"Pd": "4 N at 2.04 Å [PdN₄ square]", "Mo": "4 O at 1.77 Å [MoO₄ tetrahedron]", "O": "1 Mo at 1.77 Å", "N": "3 H at 1.03 Å and 1 Pd at 2.04 Å", "H1": "1 N at 1.03 Å, facing 1 O at 1.84 Å (N–H···O 164°)", "H2": "1 N at 1.03 Å, facing 1 O at 1.97 Å (N–H···O 165°)"}, "lowest_mixture_of_other_formulas": [{"formula": "(NH4)2MoO4", "space_group": "P2_1/c", "share_of_atoms": 0.682, "formation_energy_eV_per_atom": -1.036, "structure_is_from": "the Materials Project"}, {"formula": "NH3", "space_group": "P2_13", "share_of_atoms": 0.242, "formation_energy_eV_per_atom": -0.365, "structure_is_from": "the Materials Project"}, {"formula": "Pd", "share_of_atoms": 0.045}, {"formula": "N2", "space_group": "P4_2/mnm", "share_of_atoms": 0.03, "formation_energy_eV_per_atom": -0.047, "structure_is_from": "the Materials Project"}], "energy_above_that_mixture_meV_per_atom": -2}, "measured": ["Measured at an unlisted temperature: a = 7.462 Å and c = 15.557 Å (European Journal of Solid State Inorganic Chemistry 30, 1017, 1993; COD 1000356). The relaxed volume is 2.6% smaller. In the measured cell, the relaxed fractional coordinates put every atom but H within 0.10 Å of its measured place, and every H within 0.63 Å. A measured place of H is often rough, above all where it was found with X-rays, which hardly see H and put it too near the atom that it is bonded to. One Mo atom's 4 nearest O in the measured crystal lie at a mean of 1.70 Å, and in the relaxed one the same atoms lie at a mean of 1.77 Å. Either the calculation or the measurement may be at fault, since published coordinates are often much less sure than the cell.", "Measured: volume 9.84 Å³/atom (diffraction)."], "notes_on_the_results": {"notes": ["DFT reaches this structure both by itself and after a learned potential has taken the relaxation's first steps. No distortion of lower symmetry was looked for, except any that an order of spins or orbitals brings, so the crystal may be unstable against one.", "The strongest bonds, judged by their lengths, form separate PdN₄H₁₂ and MoO₄ groups, and the shortest contact between those is O–H at 1.84 Å. Between atoms other than H it is O–N at 2.85 Å.", "The formation energy is relative to fcc Pd (ferromagnetic in r²SCAN+rVV10, unlike the real metal; the moments lower that metal by about 10 meV per Pd atom), bcc Mo, O₂ molecules, N₂ molecules and H₂ molecules.", "The relaxed crystal is itself among the listed phases, one from the Materials Project, and the Materials Project or the COD lists a sample in its space group.", "No moments survive from a start with parallel spins.", "The band gap is direct, at Γ. The valence bands are as high at a point near k = (0.33, 0.33, 0), to within 0.01 eV. Here k is in the reciprocal axes of the conventional cell."]}, "run_times": {"relaxation_and_ground_state": ["The learned potential PET-MAD, first guess at the structure, which DFT may not use (44 atoms): 19 s on 4 vCPUs (AMD EPYC).", "r²SCAN+rVV10 single point, 2 runs (44 atoms, 3×3×3 k-mesh, spin-polarised): 10 to 11 s each on 16 vCPUs (Intel Xeon).", "r²SCAN+rVV10 relaxation, 4 runs (44 atoms): from 13 s (16 k-points, 9 steps) to 23 s (5×5×5 k-mesh, 2 steps) on 16 vCPUs (Intel Xeon), summing to 69 s.", "r²SCAN+rVV10 single point with band energies, 3 runs (44 atoms, 3×3×3 k-mesh): from 5 s (bands at 10 k-points) to 11 s (bands at 21 k-points) on 16 vCPUs, summing to 25 s.", "Together these used 32 vCPU-minutes."]}}